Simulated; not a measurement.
{"formula": "YNiAl2", "space_group": "Cmcm", "property": "relaxed structure and ground state", "method": {"name": "r²SCAN+D3", "program": "dft", "in_general": "The crystal is relaxed with density functional theory in a plane-wave PAW code, using r²SCAN+D3, with spin. That is r²SCAN, a meta-GGA functional, with the D3(BJ) correction for dispersion forces. DFT starts from a learned potential's guess (PET-MAD or PET-OMat) where that lies near the starting structure, and from the starting structure too where the guess goes far. A few collinear magnetic orders are tried wherever a moment survives, and the relaxation keeps the starting symmetry unless such an order lowers it. All this is at 0 K, for perfectly ordered crystals, without zero-point energy, spin–orbit coupling or a Hubbard U. D3 adds an attraction between pairs of atoms, whose strength goes by their elements and their numbers of neighbours. It is used with Becke–Johnson damping and without its three-body term. D4 has one, but its pair terms differ too, since they depend on charges and have other fitted numbers. In the binding between layers, chains or molecules, that difference outweighed the triples in about half of 38 crystals that we compared. For some elements the pairs' strength can change abruptly with the number of neighbours, which put steps of up to 75 meV per atom in the energies of their measured crystals as we scaled the cells. Such steps turned up with Cr, Mn, Fe, Co, Ni, Ge, Mo, Tc, Ru, Pd, In, Sn, W, Re, Tl and Pb, though seldom with some of them."}, "notes": ["The dispersion term of r²SCAN+D3 can change abruptly with an atom's number of neighbours. As we scaled measured crystals' cells, this put steps of up to 15 meV per atom in the energies of some with Ni. We didn't check this crystal or its elements' references for such a step. One could make its cell and energy wrong."], "structure": {"cell": {"a": 4.01, "b": 10.22, "c": 6.803}, "sites": [["Y", "4c", 0, 0.0598, 0.25], ["Ni", "4c", 0, 0.7841, 0.25], ["Al", "8f", 0, 0.3396, 0.0553]], "relaxed_in": "r²SCAN+D3", "starting_structure": "a calculated one from the Materials Project", "before_relaxation": {"space_group": "Cmcm", "cell": {"a": 4.018, "b": 10.292, "c": 6.85}, "sites": [["Y", "4c", 0, 0.0592, 0.25], ["Ni", "4c", 0, 0.7838, 0.25], ["Al", "8f", 0, 0.3381, 0.0557]]}}, "values": {"volume_Å3_per_atom": 17.43, "density_g_per_cm3": 4.8, "formation_energy_eV_per_atom": -0.679, "band_gap_eV": 0.0, "magnetic_order": "none"}, "notes_on_the_results": {"notes": ["Relaxed YNiAl₂: space group Cmcm, 8 atoms in the primitive cell, 17.43 Å³ per atom, 4.80 g/cm³", "Neighbours: Y has 3 Ni (1 at 2.82 and 2 at 3.05 Å), 10 Al (4 at 3.06, 2 at 3.15 and 4 at 3.29 Å) and 2 Y at 3.61 Å. Ni has 6 Al (2 at 2.43 and 4 at 2.47 Å) and 3 Y (1 at 2.82 and 2 at 3.05 Å). Al has 3 Ni (1 at 2.43 and 2 at 2.47 Å), 3 Al (1 at 2.65 and 2 at 2.82 Å) and 5 Y (2 at 3.06, 1 at 3.15 and 2 at 3.29 Å).", "Formation energy: −0.679 eV per atom, from hcp Y (space group P6_3/mmc, ferromagnetic in r²SCAN+D3, unlike the real metal; the moments lower it by about 40 meV per atom), ferromagnetic fcc Ni (space group Fm-3m) and fcc Al (space group Fm-3m).", "Magnetism: no moments. No lower state came from starting with parallel or opposed spins.", "Band gap (r²SCAN+D3): none, so it is a metal. The density of states at the Fermi level, averaged over about 0.1 eV, is 0.38 per eV per atom."]}, "run_times": {"this_calculation": ["r²SCAN+D3 single point, 9 runs (8 atoms): from 5 s (240 k-points, light settings) to 13 s (240 k-points, spin-polarised, light settings) on 4 vCPUs (AMD EPYC), summing to 80 s.", "r²SCAN+D3 single point, 4 runs (16 atoms, spin-polarised, light settings): from 10 s (120 k-points) to 50 s (150 k-points) on 16 vCPUs, summing to 83 s.", "r²SCAN+D3 relaxation, 2 runs (8 atoms): 10 s (300 k-points, 6 steps) and 14 s (640 k-points, 4 steps) on 16 vCPUs (AMD EPYC).", "r²SCAN+D3 single point with band energies (8 atoms, 320 k-points, bands at 286 k-points): 10 s on 16 vCPUs (AMD EPYC).", "s-dftd3, D3 dispersion energies at several volumes (8 atoms): 1 s on 4 vCPUs (AMD EPYC).", "Together these used 37 vCPU-minutes."]}}